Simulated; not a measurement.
{"formula": "LaCuFeO4(O2)", "space_group": "P1", "property": "electric field gradients and quadrupole couplings", "method": {"name": "r²SCAN+U (U = 2.5 eV on Fe)", "program": "dft", "known_error": "In our tests on 74 crystals, none a known magnet or with a U, 83 quadrupole couplings lay typically 10% from the measured ones, but small ones can be far off, and in four salts with nearly degenerate d orbitals Fe's Mössbauer splittings were mostly 1.6 to 3 times too large."}, "notes": ["The gradients are for atoms at rest. Vzz is the tensor's principal value of largest size. A coupling is the size of eQVzz/h, for the isotope's tabulated quadrupole moment Q (Stone, IAEA, INDC(NDS)-0833, 2021). A site's number counts its element's sites in the structure's order.", "The gradients are those of the magnetic state, whose order, uneven filling of the orbitals or slight distortion can give a site a gradient or an asymmetry that the structure's symmetry forbids. Where it makes a site's atoms differ, the largest is given. An NQR line leaves out the hyperfine field of that order, which would split it.", "The remaining notes are on the crystal's structure and ground state.", "r²SCAN binds monovalent Cu in oxides too weakly against divalent Cu and the metal, by about 0.1 eV for each Cu atom in our test against measurement. So it makes Cu₂O unstable against CuO and Cu, though the real one is stable.", "In our tests on oxides, the gap in r²SCAN with a U missed measured ones by 0.5 eV on average, and was about as often too wide as too narrow.", "r²SCAN+U can choose the wrong magnetic order, or give one to a crystal that really has none."], "caution": "Some of these results are doubtful; see the notes after them.", "values": {"sites": {"La": {"Vzz_1e21_V_per_m2": 20.0, "asymmetry": 0.54, "isotope": "139La", "quadrupole_coupling_size_MHz": 99.7, "highest_NQR_line_MHz": 20.7}, "Cu": {"Vzz_1e21_V_per_m2": -11.5, "asymmetry": 0.72, "Vzz_axis": "at 81° to its shortest bond (to O)", "isotope": "63Cu", "quadrupole_coupling_size_MHz": 61.4, "highest_NQR_line_MHz": 33.2}, "Fe": {"Vzz_1e21_V_per_m2": 5.16, "asymmetry": 0.28}, "O1": {"Vzz_1e21_V_per_m2": 22.8, "asymmetry": 0.87, "isotope": "17O", "quadrupole_coupling_size_MHz": 14.1, "highest_NQR_line_MHz": 3.81}, "O2": {"Vzz_1e21_V_per_m2": 11.7, "asymmetry": 0.74, "isotope": "17O", "quadrupole_coupling_size_MHz": 7.24, "highest_NQR_line_MHz": 2.0}, "O3": {"Vzz_1e21_V_per_m2": 19.2, "asymmetry": 0.41, "isotope": "17O", "quadrupole_coupling_size_MHz": 11.9, "highest_NQR_line_MHz": 3.45}, "O4": {"Vzz_1e21_V_per_m2": 3.12, "asymmetry": 0.7, "isotope": "17O", "quadrupole_coupling_size_MHz": 1.93, "highest_NQR_line_MHz": 0.537}, "O5": {"Vzz_1e21_V_per_m2": 9.5, "asymmetry": 0.48, "isotope": "17O", "quadrupole_coupling_size_MHz": 5.88, "highest_NQR_line_MHz": 1.69}, "O6": {"Vzz_1e21_V_per_m2": 9.38, "asymmetry": 0.29, "isotope": "17O", "quadrupole_coupling_size_MHz": 5.81, "highest_NQR_line_MHz": 1.71}}}, "structure": {"cell": {"a": 4.101, "b": 5.106, "c": 6.505, "alpha": 77.55, "beta": 76.06, "gamma": 72.42}, "sites": [["La", "1a", 0, 0, 0], ["Cu", "1a", 0.253, 0.1519, 0.4839], ["Fe", "1a", 0.7634, 0.7306, 0.6416], ["O", "1a", 0.2009, 0.428, 0.1009], ["O", "1a", 0.2183, 0.817, 0.6407], ["O", "1a", 0.2542, 0.4716, 0.2793], ["O", "1a", 0.5972, 0.8385, 0.9168], ["O", "1a", 0.6989, 0.9769, 0.3704], ["O", "1a", 0.9053, 0.3426, 0.6747]], "relaxed_in": "r²SCAN+U (U = 2.5 eV on Fe)", "starting_structure": "a calculated one from the Alexandria database"}, "ground_state": {"method": "r²SCAN+U", "program": "dft", "energy_above_hull_meV_per_atom": 159, "magnetic_order": "antiferromagnetic"}, "notes_on_the_results": {"notes": ["By Löwdin's projections, Cu's d orbitals hold 9.18 electrons, and dxy + dx²−y² − (dxz + dyz)/2 − dz² is −0.65, with z along the axis of Vzz. These counts move charge from anions to cations, so they compare only between sites with like neighbours, and to about 0.03 electron. A positive imbalance makes Vzz more positive, but uneven p orbitals, which aren't counted, often outweigh it.", "Where the asymmetry is near 1, Vzz's sign and axis say little."]}, "run_times": {"this_property": ["r²SCAN+U single point with electric field gradients (18 atoms, 168 k-points, spin-polarised): 55 s on 16 vCPUs (AMD EPYC).", "r²SCAN+U single point (18 atoms, 168 k-points, spin-polarised): 61 s on 16 vCPUs (AMD EPYC).", "Together these used 31 vCPU-minutes."]}}